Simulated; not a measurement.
{"formula": "Ca2SnO4", "space_group": "Cmce", "property": "relaxed structure and formation energy", "method": {"name": "r²SCAN", "program": "dft", "known_error": "On oxides and halides in our tests, it missed measured formation enthalpies by 0.07 eV per atom and volumes by 1% on average. Its competing phases and elements may have used any of our builds. Put on one zero, their energies agreed within 0.13 meV per atom in nine of ten, but about one magnetic run in fifty ended in another state."}, "notes": ["A learned potential took the relaxation's first steps, and DFT finished it. No distortion of lower symmetry was looked for, except any that an order of spins or orbitals brings, so the crystal may be unstable against one.", "The values with spin–orbit coupling rest on a further run, with no atom moved. All the others leave it out.", "The hull is built from a list of measured and predicted phases of these elements, in the same method. Most of those were relaxed by a learned potential and then loosely by DFT, which in a few left the potential's cell as it was.", "A label such as O1 counts that element's sites, in the structure's order.", "The formation energy is relative to fcc Ca, grey Sn and O₂ molecules.", "The gap in r²SCAN is typically 20 to 30% too narrow, by our tests."], "structure": {"cell": {"a": 5.608, "b": 11.781, "c": 5.741}, "sites": [["Ca", "8f", 0, 0.1518, 0.4886], ["Sn", "4a", 0, 0, 0], ["O", "8e", 0.25, 0.4616, 0.25], ["O", "8f", 0, 0.1674, 0.0916]], "relaxed_in": "r²SCAN", "before_relaxation": {"source": "a guess, made by putting other elements into another crystal's structure, and relaxing or resizing it with learned potentials", "space_group": "Cmce", "cell": {"a": 5.638, "b": 11.783, "c": 5.725}, "sites": [["Ca", "8f", 0, 0.1524, 0.4915], ["Sn", "4a", 0, 0, 0], ["O", "8e", 0.25, 0.4602, 0.25], ["O", "8f", 0, 0.1671, 0.0931]]}}, "values": {"formation_energy_eV_per_atom": -2.653, "energy_above_hull_meV_per_atom": 79, "cohesive_energy_eV_per_atom": 5.34, "band_gap_eV": 3.85, "gap_is_direct": true, "least_direct_gap_eV": 3.85, "density_g_per_cm3": 4.6, "volume_Å3_per_atom": 13.55, "magnetic_order": "none", "formation_energy_with_spin_orbit_eV_per_atom": -2.65, "band_gap_with_spin_orbit_eV": 3.85, "least_direct_gap_with_spin_orbit_eV": 3.86, "dimensions_of_bonding": 3, "is_polar": false, "nearest_neighbours_Å": {"Sn–O": 2.04, "Ca–O": 2.21}, "neighbours": {"Ca": "8 O (4 at 2.21 to 2.45 and 4 at 2.85 to 2.98 Å) [1 more O at 3.47 Å]", "Sn": "6 O (2 at 2.04 and 4 at 2.06 Å) [SnO₆ octahedron, angles 86 to 94°]", "O1": "2 Sn at 2.06 Å (155° apart) and 4 Ca (2 at 2.45 and 2 at 2.98 Å)", "O2": "1 Sn at 2.04 Å and 4 Ca (1 at 2.21, 1 at 2.29 and 2 at 2.85 Å)"}, "shortest_distances_of_other_pairs_Å": {"Ca–Sn": 3.33, "Ca–Ca": 3.58}, "lowest_mixture_of_other_formulas": [{"formula": "CaSnO3", "space_group": "Pnma", "share_of_atoms": 0.714, "formation_energy_eV_per_atom": -2.5, "structure_is_from": "the Materials Project"}, {"formula": "CaO", "space_group": "Fm-3m", "share_of_atoms": 0.286, "formation_energy_eV_per_atom": -3.219, "structure_is_from": "the Materials Project"}], "energy_above_that_mixture_meV_per_atom": 52}, "measured": ["Measured on Ca2SnO4 (Pbam): band gap 5.05 eV.", "Measured on Ca2SnO4 (Pbam): volume 13.02 Å³/atom (diffraction)."], "notes_on_the_results": {"notes": ["Through its 8 O, Ca shares faces with 3 Ca and 3 Sn, edges with 2 Ca and 1 Sn, and corners with 10 Ca and 1 Sn. Through its 6 O, Sn shares faces with 6 Ca, edges with 2 Ca, and corners with 2 Ca and 4 Sn (Sn–O–Sn 155°).", "The crystal lies 79 meV per atom above another structure of this formula, a measured one (COD 1529022) in space group Pbam. That structure has a formation energy of −2.732 eV per atom and 13.0 Å³ per atom, and is listed with 14 atoms in its primitive cell. On its own mesh of k-points, that structure's gap is 3.5 eV in r²SCAN.", "The relaxed crystal is itself among the listed phases, one built by analogy with a form of Sr₂SnO₄.", "No moments survive from a start with parallel spins.", "The band gap is direct, at Γ. The valence bands are as high at the zone-boundary point k = (0, 1, 0), to within 0.01 eV. Here k is in the reciprocal axes of the conventional cell."]}, "run_times": {"relaxation_and_ground_state": ["The learned potential PET-MAD, first guess at the structure, which DFT may not use (14 atoms): 14 s on 4 vCPUs (AMD EPYC).", "r²SCAN single point, 3 runs (14 atoms): from 6 s (36 k-points) to 17 s (48 k-points, spin-polarised) on 4 vCPUs (AMD EPYC), summing to 37 s.", "r²SCAN relaxation (14 atoms, 48 k-points, 6 steps): 13 s on 4 vCPUs (AMD EPYC).", "r²SCAN single point with band energies, 2 runs (14 atoms, 48 k-points): 9 s (bands at 15 k-points) and 17 s (bands at 76 k-points) on 4 vCPUs (AMD EPYC).", "r²SCAN+SOC single point with band energies (14 atoms, 36 k-points, bands at 12 k-points): 11 s on 16 vCPUs (AMD EPYC).", "Together these used 8.9 vCPU-minutes."]}}